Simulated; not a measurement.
{"formula": "Fe2Si2O7", "space_group": "P2_1/c", "property": "refractive index and optical absorption", "method": {"name": "r²SCAN+U by independent particles, moved to HSE06's gap, without excitons, local fields, phonons or spin–orbit coupling", "program": "dft", "known_error": "We have no test on magnets, and in our tests on 54 other crystals with direct gaps over 1.2 eV, it missed the refractive index measured below the gap by 3% on average."}, "notes": ["In a magnet one shift for all transitions is crude, and those within an ion's own shell, which colour many such crystals, are missing.", "The onsets share the error of HSE06's gap. In our tests on 44 magnetic insulators of 3d metals, HSE06 missed the measured gap, mostly an edge of absorption, by 0.7 eV on average, and was usually too wide.", "Coordinates of k are in the reciprocal axes of the conventional cell.", "The remaining notes are on the crystal's structure and ground state.", "In our tests on oxides, the gap in r²SCAN with a U missed measured ones by 0.5 eV on average, and was about as often too wide as too narrow.", "r²SCAN+U can choose the wrong magnetic order, or give one to a crystal that really has none."], "structure": {"cell": {"a": 5.191, "b": 12.852, "c": 10.658, "beta": 110.75}, "sites": [["Fe", "4e", 0.0795, 0.0526, 0.3896], ["Fe", "4e", 0.4076, 0.0038, 0.1721], ["Si", "4e", 0.1583, 0.6319, 0.4008], ["Si", "4e", 0.3471, 0.639, 0.9357], ["O", "4e", 0.1473, 0.5767, 0.0004], ["O", "4e", 0.1604, 0.1118, 0.1228], ["O", "4e", 0.2103, 0.7475, 0.8714], ["O", "4e", 0.2241, 0.5637, 0.2812], ["O", "4e", 0.3237, 0.5504, 0.8198], ["O", "4e", 0.3464, 0.1515, 0.4584], ["O", "4e", 0.369, 0.5958, 0.5441]], "relaxed_in": "r²SCAN+U (U = 2.5 eV on Fe)", "starting_structure": "a calculated one from the Open Quantum Materials Database"}, "values": {"refractive_index_at_long_wavelengths": 1.66, "electronic_permittivity": 2.77, "refractive_index_at_589_nm": 1.7, "refractive_index_at_589_nm_by_polarisation": {"along b": 1.69, "along c": 1.7, "perpendicular to the bc plane": 1.73}, "birefringence_at_long_wavelengths": 0.032, "birefringence_at_589_nm": 0.039, "abbe_number": 24, "onset_of_direct_absorption_at_1_per_μm_eV": 4.31, "onset_above_band_gap_eV": 0.08, "onset_of_direct_absorption_at_10_per_μm_eV": 4.54, "direct_absorption_at_589_nm_per_μm": 0, "efficiency_of_an_ideal_solar_cell_0.5_μm_thick_by_direct_absorption_percent": 0.0}, "ground_state": {"method": "r²SCAN+U", "program": "dft", "energy_above_hull_meV_per_atom": 124, "magnetic_order": "antiferromagnetic"}, "notes_on_the_results": {"notes": ["Every transition is moved up by 1.13 eV, which makes the least direct gap 4.23 eV, as in HSE06. That is also its band gap.", "The transition across r²SCAN+U's least direct gap, at the zone-boundary point k = (0.5, 0, 0), is forbidden or nearly so: its Kane energy 2|p|²/m is under 0.01 eV. No transition at that point up to 3.0 eV higher has a mean Kane energy of 1 eV.", "Some polarisation reaches 1 per μm at 4.28 eV, and at 4.38 eV all of them do, a spread of 0.10 eV. The first polarisation lies nearly perpendicular to the bc plane and the last nearly perpendicular to the ab plane, 87° apart.", "Up to 11 eV, the mean ε₂, smoothed by 0.1 eV, has peaks of 2.5 at 5.5 eV and 1.3 at 9.1 eV."]}, "run_times": {"this_property": ["HSE06 single point with band energies (44 atoms, 8 k-points, bands at 4 k-points, spin-polarised): 1.7 min on 32 vCPUs (Intel Xeon).", "r²SCAN+U single point with independent-particle optics (44 atoms, 60 k-points, 30-point k-mesh for the optics, 342 bands, k·p interpolation between the k-points, spin-polarised): 5.9 min on 16 vCPUs (Intel Xeon).", "r²SCAN+U single point with independent-particle optics (44 atoms, 60 k-points, 1 k-point for the optics, 111 empty bands, spin-polarised): 5.4 min on 16 vCPUs (Intel Xeon).", "Together these used 3.9 vCPU-hours."]}}